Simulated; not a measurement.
{"formula": "SrPuO2I", "space_group": "P2_1/m", "property": "refractive index and optical absorption", "method": {"name": "r²SCAN+rVV10 by independent particles, moved to HSE06's gap, without excitons, local fields, phonons or spin–orbit coupling", "program": "dft", "known_error": "We have no test on magnets, and in our tests on 54 other crystals with direct gaps over 1.2 eV, it missed the refractive index measured below the gap by 3% on average."}, "notes": ["Spin–orbit coupling, which is left out, splits a partly filled f shell, and may change the gap and this spectrum markedly.", "The onsets share the error of HSE06's gap. We have no test on such magnets, and in our tests on four magnetic dioxides of actinides HSE06 missed the measured gap by 0.3 eV on average.", "The remaining notes are on the crystal's structure and ground state.", "A partly filled 5f shell has several states in r²SCAN, and a calculation can end in one that is up to 0.1 eV per atom above the lowest, with another gap and another ranking of the magnetic orders.", "r²SCAN puts the filled 5f levels of plutonium too high and the empty ones too low, so the real gap may be much wider than r²SCAN's, as it was by 1.5 to 2 eV in our tests of three dioxides.", "With spin–orbit coupling a gap in r²SCAN+rVV10 is usually too narrow, so it needn't be nearer the real one than the gap without.", "r²SCAN+rVV10 can choose the wrong magnetic order, or give one to a crystal that really has none."], "caution": "Some of these results are doubtful; see the notes after them.", "structure": {"cell": {"a": 7.281, "b": 4.3, "c": 8.069, "beta": 106.39}, "sites": [["Sr", "2e", 0.1582, 0.25, 0.418], ["Pu", "2e", 0.1513, 0.25, 0.9118], ["O", "2e", 0.9666, 0.25, 0.0998], ["O", "2e", 0.9933, 0.25, 0.6434], ["I", "2e", 0.5438, 0.25, 0.2543]], "relaxed_in": "r²SCAN+rVV10", "starting_structure": "a calculated one from the Alexandria database"}, "values": {"refractive_index_at_long_wavelengths": 1.97, "electronic_permittivity": 3.88, "refractive_index_at_589_nm": 2.03, "refractive_index_at_589_nm_by_polarisation": {"nearly perpendicular to the bc plane": 1.99, "at 5° from c": 2.03, "along b": 2.08}, "birefringence_at_long_wavelengths": 0.056, "birefringence_at_589_nm": 0.09, "abbe_number": 17, "onset_of_direct_absorption_at_1_per_μm_eV": 2.92, "onset_above_band_gap_eV": 0.01, "onset_of_direct_absorption_at_10_per_μm_eV": 3.76, "direct_absorption_at_589_nm_per_μm": 0, "efficiency_of_an_ideal_solar_cell_0.5_μm_thick_by_direct_absorption_percent": 4.5}, "ground_state": {"method": "r²SCAN+rVV10", "program": "dft", "energy_above_hull_meV_per_atom": 30, "magnetic_order": "antiferromagnetic"}, "notes_on_the_results": {"notes": ["Every transition is moved up by 1.92 eV, which makes the least direct gap 2.92 eV, as in HSE06. That is also its band gap, to within 0.02 eV.", "The transition across r²SCAN+rVV10's least direct gap is forbidden or nearly so: its Kane energy 2|p|²/m is under 0.01 eV. No transition at that point up to 3.0 eV higher has a mean Kane energy of 1 eV.", "Some polarisation reaches 1 per μm at 2.92 eV, and each has done so by 3.38 eV. But they don't all reach it at once until 3.75 eV.", "Up to 10 eV, the mean ε₂, smoothed by 0.1 eV, has peaks of 0.77 at 3.1 eV, 1.3 at 4.9 eV and 6.6 at 9.2 eV.", "Sunlight (AM1.5G) offers 2.4 mA/cm² above the band gap of 2.91 eV, of which a film 500 nm thick on a mirror, with no reflection at its front, absorbs 1.9. With only the radiative loss of a perfect absorber with that gap, a film's efficiency would be 4.5%. That is as uncertain as the absorption near the edge.", "The shift exceeds the gap that it corrects, so the strength of the absorption near the edge is uncertain. Where that absorption is strong, the index is uncertain too, even at long wavelengths. In a magnet one shift for all transitions is crude, and those within an ion's own shell, which colour many such crystals, are missing. With Pu, spin–orbit coupling could lower the edge by anything from almost nothing to about 1.2 eV, and no value from this spectrum is corrected for that. If p, d or f levels of Pu and I form a band edge, spin–orbit coupling mixes them, which can brighten a weak or forbidden transition, though not one that parity forbids, and can shrink the spread between polarisations. r²SCAN+rVV10 misplaces the f levels of Pu, so the transitions from or to them are unreliable.", "The remaining notes are on the crystal's structure and ground state.", "The ground state's moments on plutonium are the spins alone, without the orbital moments that spin–orbit coupling brings. The real moments on plutonium, and their order, may be quite different, or they may vanish."]}, "run_times": {"this_property": ["HSE06 single point with band energies, 2 runs (20 atoms, 18 k-points, bands at 8 k-points, spin-polarised): 25 to 28 min each on 16 vCPUs (Intel Xeon).", "PBEsol+U single point, 2 runs (20 atoms, 6 k-points, spin-polarised): 22 to 91 s each on 4 vCPUs (Intel Xeon).", "PBEsol+U search for the lowest filling of the orbitals (20 atoms, 6 k-points, spin-polarised, light settings): 3.9 min on 4 vCPUs (Intel Xeon).", "r²SCAN+rVV10 single point with independent-particle optics, 2 runs (20 atoms, 80 k-points, spin-polarised): 3.3 min (1 k-point for the optics, 98 empty bands) and 32 min (157 empty bands, k·p interpolation between the k-points) on 16 vCPUs (Intel Xeon).", "Together these used 24 vCPU-hours."]}}